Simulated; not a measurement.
{"formula": "Y3Ga9Al2", "space_group": "Immm", "property": "surface energy and work function", "of": {"face": "(0 1 1)", "terminations": ["Ga, with Y at 0.72 Å beneath it as cut", "Ga, with Ga at 0.68 Å and Y at 1.40 Å beneath it as cut"]}, "method": {"name": "r²SCAN on a slab", "program": "dft", "known_error": "In our r²SCAN tests, work functions were 0.2 eV too low on average and up to 0.7 (37 faces of 16 crystals), and five elements' mean surface energies within 21% of measurement; compounds' are untested."}, "notes": ["The surface stress is rough: in our test on one face of a metal, it went from 0.8 to 1.9 N/m with the mesh and the thickness.", "The cut breaks 17.8 Y–Ga (3.08 to 3.11 Å), 11.9 Ga–Ga (2.68 to 2.84 Å), 5.9 Ga–Al (3.00 Å) and 5.9 Y–Al (3.17 Å) bonds per nm², for the two new faces together.", "The slab's two sides differ, so its energy and stress are their means, and any pair of numbers is in the order of the terminations.", "The slab is bare and stoichiometric. A learned potential (PET-OMat) chose its cut and starting positions, from which r²SCAN relaxed it, with its middle held. A reconstruction may have been missed, and no other thickness was tried."], "values": {"mean_surface_energy_J_per_m2": 0.81, "work_function_eV": [4.09, 4.23], "mean_tensile_surface_stress_averaged_over_directions_N_per_m": 1.5, "outer_atoms_move_out_from_slab_middle_A": [{"Ga": 0.1}, {"Ga": -0.33}]}, "structure": {"cell": {"a": 4.158, "b": 9.796, "c": 12.888}, "sites": [["Y", "2a", 0, 0, 0], ["Y", "4i", 0, 0, 0.3206], ["Ga", "2d", 0.5, 0, 0.5], ["Ga", "8l", 0, 0.2743, 0.1387], ["Ga", "8l", 0, 0.3726, 0.3325], ["Al", "4h", 0, 0.2209, 0.5]], "relaxed_in": "r²SCAN", "starting_structure": "a calculated one from the Alexandria database", "slab": {"atoms": 28, "thickness_A": 15.6, "surface_cell": {"a": 4.16, "b": 8.36, "gamma": 75.6}}}, "ground_state": {"method": "r²SCAN", "program": "dft", "energy_above_hull_meV_per_atom": 31, "magnetic_order": "none"}, "notes_on_the_results": {"notes": ["Another cut of this face gives 0.76 J/m²."]}, "run_times": {"this_property": ["The learned potential PET-OMat, first guess at the structure, which DFT may not use (14 atoms): 13 s on 4 vCPUs (AMD EPYC).", "The learned potential PET-OMat, screening and relaxations of candidate slabs, 4 runs (at most 112 atoms): from 61 s (1 face) to 6.0 min (14 faces) on 16 vCPUs (AMD EPYC), summing to 9.4 min.", "r²SCAN relaxation in a fixed cell, 4 runs (cell with vacuum): from 36 s (28 atoms, 36 k-points, 5 steps) to 2.1 min (28 atoms, 45 k-points, 7 steps) on 16 vCPUs (Intel Xeon), summing to 6.6 min.", "r²SCAN single point, 8 runs: from 50 s (28 atoms, 78 k-points, cell with vacuum) to 2.5 min (56 atoms, 49 k-points, cell with vacuum) on 16 vCPUs (Intel Xeon), summing to 13 min.", "Together these used 7.8 vCPU-hours.", "These runs were for 4 cuts of its faces together."]}}